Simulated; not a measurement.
{"formula": "BaRhGa", "space_group": "P2_13", "property": "electric field gradients and quadrupole couplings", "method": {"name": "r²SCAN", "program": "dft", "known_error": "In our tests on 74 crystals, 83 quadrupole couplings of various elements lay typically 10% from the measured ones, and within 25% four times in five, though small ones can be far off."}, "notes": ["The gradients are for atoms at rest. Vzz is the tensor's principal value of largest size. A coupling is the size of eQVzz/h, for the isotope's tabulated quadrupole moment Q (Stone, IAEA, INDC(NDS)-0833, 2021)."], "caution": "Some of these results are doubtful; see the notes after them.", "values": {"sites": {"Ba": {"Vzz_1e21_V_per_m2": -1.63, "asymmetry": 0.0, "isotope": "137Ba", "quadrupole_coupling_size_MHz": 9.31, "highest_NQR_line_MHz": 4.66}, "Rh": {"Vzz_1e21_V_per_m2": 5.84, "asymmetry": 0.0}, "Ga": {"Vzz_1e21_V_per_m2": 10.8, "asymmetry": 0.0, "Vzz_axis": "along ⟨111⟩", "isotope": "69Ga", "quadrupole_coupling_size_MHz": 44.5, "highest_NQR_line_MHz": 22.3}}}, "structure": {"cell": {"a": 6.791}, "sites": [["Ba", "4a", 0.0912, 0.0912, 0.0912], ["Rh", "4a", 0.8347, 0.8347, 0.8347], ["Ga", "4a", 0.4002, 0.4002, 0.4002]], "relaxed_in": "r²SCAN", "starting_structure": "a calculated one from the Alexandria database"}, "ground_state": {"method": "r²SCAN", "program": "dft", "energy_above_hull_meV_per_atom": 59, "magnetic_order": "none"}, "notes_on_the_results": {"notes": ["Among the atoms of Ga, Vzz lies along 4 different directions.", "By Löwdin's projections, Ga's p orbital along the axis of Vzz holds 0.63 electrons, and the two across it 0.71 each on average. These counts move charge from anions to cations, so they compare only between sites with like neighbours, and to about 0.03 electron. In our tests an imbalance of under 0.2 electron followed the gradient poorly.", "At Ba and Rh, a coarser mesh of k-points may change the gradient by up to a quarter, or by 0.04 × 10²¹ V/m² where it is small.", "The remaining notes are on the crystal's structure and ground state.", "The crystal lies 59 meV per atom above another structure of this formula, one from OQMD in space group P4/nmm."]}, "run_times": {"this_property": ["r²SCAN single point with electric field gradients (12 atoms, 686 k-points): 32 s on 16 vCPUs (Intel Xeon).", "r²SCAN single point with electric field gradients (12 atoms, 250 k-points): 38 s on 4 vCPUs (Intel Xeon).", "r²SCAN single point (12 atoms, 250 k-points): 57 s on 4 vCPUs (Intel Xeon).", "Together these used 15 vCPU-minutes."]}}